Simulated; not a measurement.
{"formula": "Tl2HgSnTe4", "space_group": "I-42m", "property": "Seebeck coefficient against doping and temperature", "of": {"carriers": "holes"}, "method": {"name": "Boltzmann equation at a constant relaxation time, on HSE06's bands with spin–orbit coupling, as our own script fitted them to its levels and r²SCAN's", "program": "The DFT code and BoltzTraP2 26.3.1", "known_error": "In our tests on 16 doped crystals with gaps under 1 eV in r²SCAN, it missed 66 measured coefficients by 20 μV/K in the median, and nine in ten by under 70."}, "notes": ["BoltzTraP2 interpolated the bands from 221 k-points that symmetry leaves distinct, and misses further points near the edges by about 1 meV.", "The undoped values hang on the gap, and the coefficient above all on the assumption that electrons and holes have the same relaxation time. At 300 K they hold only for a perfect crystal, since a real one's defects can outnumber so few carriers.", "Each mass is that of one parabolic band with as many holes and the same conductivity or Seebeck coefficient. Those are of the holes alone, and count the undoped crystal's own among them.", "The values without an axis are for grains of all orientations side by side.", "While one sign of carrier conducts, the coefficient depends on how the relaxation time changes with energy, and not on its length. The second set of values has scattering in proportion to the density of states, which in doped crystals missed measurements by more, nearly always falling short, and sometimes had the wrong sign.", "Doping only moves the Fermi level in the static crystal's bands, which is crude at 10²¹ per cm³. Phonon drag and polarons are left out, and whether the crystal can be so doped or so heated isn't calculated."], "caution": "Some of these results are doubtful; see the notes after them.", "values": {"net_doping_per_cm3": [1e+18, 1e+19, 1e+20, 1e+21], "seebeck_coefficient_microvolt_per_K": {"300 K": [395, 205, 62, 32], "600 K": [109, 281, 118, 57], "900 K": [-140, 140, 166, 81]}, "seebeck_coefficient_with_scattering_by_density_of_states_microvolt_per_K": {"300 K": [343, 160, 31, -51], "600 K": [53, 226, 67, -47], "900 K": [-124, 91, 98, -33]}, "seebeck_coefficient_by_axis_microvolt_per_K": {"a": {"300 K": [393, 202, 59, 13], "600 K": [198, 278, 111, 24], "900 K": [-66, 183, 152, 43]}, "c": {"300 K": [414, 225, 82, 68], "600 K": [-199, 298, 156, 114], "900 K": [-292, -17, 226, 144]}}, "conductivity_over_relaxation_time_1e18_per_ohm_m_s": {"300 K": [0.07, 0.69, 5.9, 28], "600 K": [0.12, 0.62, 5.4, 26], "900 K": [0.71, 0.79, 4.8, 25]}, "conductivity_over_relaxation_time_by_axis_1e18_per_ohm_m_s": {"a": {"300 K": [0.095, 0.93, 7.6, 27], "600 K": [0.14, 0.82, 6.9, 25], "900 K": [0.71, 0.93, 5.8, 23]}, "c": {"300 K": [0.02, 0.21, 2.4, 29], "600 K": [0.08, 0.23, 2.5, 29], "900 K": [0.69, 0.51, 2.6, 28]}}, "undoped_seebeck_coefficient_microvolt_per_K": {"300 K": -334, "600 K": -214, "900 K": -175}, "undoped_seebeck_coefficient_with_scattering_by_density_of_states_microvolt_per_K": {"300 K": -385, "600 K": -218, "900 K": -149}, "undoped_seebeck_coefficient_by_axis_microvolt_per_K": {"a": {"300 K": -164, "600 K": -115, "900 K": -105}, "c": {"300 K": -683, "600 K": -408, "900 K": -309}}, "undoped_conductivity_over_relaxation_time_1e18_per_ohm_m_s": {"300 K": 0.0012, "600 K": 0.12, "900 K": 0.74}, "undoped_conductivity_over_relaxation_time_by_axis_1e18_per_ohm_m_s": {"a": {"300 K": 0.0012, "600 K": 0.12, "900 K": 0.73}, "c": {"300 K": 0.0012, "600 K": 0.12, "900 K": 0.76}}, "undoped_carriers_of_each_sign_per_cm3": {"300 K": 4900000000000000.0, "600 K": 5.7e+17, "900 K": 4.1e+18}, "fermi_level_below_the_valence_band_top_eV": {"300 K": [-0.05, 0.01, 0.15, 0.49], "600 K": [-0.15, -0.04, 0.13, 0.46], "900 K": [-0.18, -0.11, 0.09, 0.42]}, "conductivity_mass_in_electron_masses": {"300 K": [0.4, 0.41, 0.48, 1.0], "600 K": [0.45, 0.46, 0.52, 1.1], "900 K": [0.52, 0.53, 0.59, 1.1]}, "seebeck_mass_in_electron_masses": {"300 K": [0.46, 0.46, 0.46, 1.1], "600 K": [0.46, 0.47, 0.47, 0.96], "900 K": [0.49, 0.49, 0.52, 0.94]}, "highest_power_factor_over_relaxation_time_1e10_W_per_m_K2_s": {"300 K": 3.2, "600 K": 8.5, "900 K": 16}, "doping_at_that_power_factor_per_cm3": {"300 K": 2e+19, "600 K": 1e+21, "900 K": 1e+21}, "seebeck_coefficient_at_that_power_factor_microvolt_per_K": {"300 K": 145, "600 K": 57, "900 K": 81}, "with_a_coefficient_of_at_least_100_microvolt_per_K": {"highest_power_factor_over_relaxation_time_1e10_W_per_m_K2_s": {"600 K": 7.7, "900 K": 14}, "doping_at_that_power_factor_per_cm3": {"600 K": 6e+19, "900 K": 4e+20}, "seebeck_coefficient_at_that_power_factor_microvolt_per_K": {"600 K": 149, "900 K": 101}}, "gap_of_these_bands_eV": 0.38}, "structure": {"cell": {"a": 8.491, "c": 7.223}, "sites": [["Tl", "4c", 0, 0.5, 0], ["Hg", "2a", 0, 0, 0], ["Sn", "2b", 0, 0, 0.5], ["Te", "8i", 0.1819, 0.1819, 0.2606]], "relaxed_in": "r²SCAN+rVV10", "starting_structure": "a measured one from the Crystallography Open Database"}, "ground_state": {"method": "r²SCAN+rVV10", "program": "dft", "energy_above_hull_meV_per_atom": 0, "magnetic_order": "none"}, "notes_on_the_results": {"notes": ["The bands are r²SCAN's, corrected by a fit to HSE06's own levels at 36 k-points. Near the edges the fit misses a point that is left out of it by about 3 meV, on average.", "The bands have a gap of 0.38 eV, against a gap of 0.18 eV in r²SCAN with spin–orbit coupling.", "Within 0.3 eV of their top, the valence bands have maxima at the zone-boundary point k = (1, 0, 0) (one valley). Here k is in the reciprocal axes of the conventional cell. Valleys with a barrier of under 15 meV between them count as one.", "The undoped crystal's own electrons and holes change the coefficient by 10 μV/K or more up to 10¹⁸ per cm³ at 600 K and up to 10¹⁹ at 900 K, and the second set's often at heavier doping and lower temperature too. Those values, of which some even have their sign reversed, hang on the gap, and on giving electrons and holes the same relaxation time.", "The highest power factor is sought among the dopings of 10¹⁷ to 10²¹ per cm³ that give the coefficient the carriers' own sign, and leave the Fermi level within 0.5 eV of the gap. At 600 and 900 K it is still rising at one of those limits. At 600 and 900 K its coefficient is under 100 μV/K in size, so the carriers' own conduction of heat would leave a poor thermoelectric.", "The remaining notes are on the crystal's structure and ground state.", "In r²SCAN+rVV10, a gap as narrow as this crystal's is often half the real one, or less."]}, "run_times": {"this_property": ["r²SCAN single point, 2 runs (8 atoms): 8 s (32 k-points) and 19 s (144 k-points) on 4 vCPUs (AMD EPYC).", "r²SCAN single point with band energies, 4 runs (8 atoms, 5×5×5 k-mesh): from 15 s (bands at 10 k-points) to 35 s (bands at 60 k-points) on 4 vCPUs (AMD EPYC), summing to 85 s.", "r²SCAN+SOC single point with band energies, 4 runs (8 atoms, 4×4×4 k-mesh): from 13 s (bands at 23 k-points) to 67 s (bands at 99 k-points) on 16 vCPUs, summing to 2.4 min.", "r²SCAN+SOC single point with band energies, 2 runs (8 atoms, 4×4×4 k-mesh): 48 s (bands at 6 k-points) and 50 s (bands at 2 k-points) on 4 vCPUs (Intel Xeon).", "Gaussian-process model of a hybrid's correction to the bands, 3 runs: 2 s each on 4 vCPUs, summing to 6 s.", "HSE06+SOC single point with band energies, 3 runs (8 atoms, 3×3×3 k-mesh, light settings): from 75 s to 4.0 min (both of those: bands at 9 k-points) on 16 vCPUs, summing to 8.2 min.", "BoltzTraP2, band interpolation and Boltzmann transport (8 atoms, 12 bands, 221 irreducible k-points): 8 s on 4 vCPUs (Intel Xeon).", "BoltzTraP2, band interpolation and search for valleys (8 atoms, 12 bands, 221 irreducible k-points): 7 s on 4 vCPUs (Intel Xeon).", "Together these used 3.1 vCPU-hours."]}}